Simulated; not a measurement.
{"formula": "Sc6RuCu5", "space_group": "Cmmm", "property": "orbital make-up of the electronic states", "method": {"name": "r²SCAN, with Löwdin's projections of the states", "program": "our DFT code", "known_error": "In our tests on 61 crystals, our DFT code and VASP agreed within 0.05 eV on a centre and 1 point on a share nine times in ten, but another choice of orbitals often changes a share by 10 to 60% of itself, and typically moves a centre by 0.1 eV, or by 0.3 for an early metal's d and 0.7 for a metal's p."}, "notes": ["Our DFT code projects the states on free atoms' orbitals, made orthogonal by Löwdin's method, and our own script averages over energy, so counts and shares are approximate.", "A shell's centre is the mean energy of the middle 80% of its filled states, over all its element's atoms, and its marks are the means around their 10% and 90% points. Its count includes its share of the bonds, so a formally empty shell has one too.", "Energies are from the Fermi level, and states are counted down to −12 eV, or −17 for Sc 3d. A shell may have gaps between its marks, so its centre is a mean and needn't be a level. Weight in a distant band can pull a mark far out, and the centre too.", "Densities of states are of both spins, and are converged to about 5%, except beside narrow peaks and in dips. Those at the Fermi level are averaged over about 0.1 eV, so beside a steep edge they take in its tail.", "The rest of the states lies in shells that aren't named, such as most elements' outer s, or in no orbital, as between the atoms. Most metals' empty p shells aren't projected on, so their neighbours' counts and shares take in part of that weight.", "The d shell of Sc is wide enough to take in part of the neighbours' states, so its weight in the filled states and at the Fermi level can be too high."], "structure": {"cell": {"a": 4.582, "b": 13.765, "c": 6.413}, "sites": [["Sc", "4k", 0, 0, 0.246], ["Sc", "8n", 0, 0.335, 0.2471], ["Ru", "2b", 0.5, 0, 0], ["Cu", "2c", 0.5, 0, 0.5], ["Cu", "4i", 0, 0.1631, 0], ["Cu", "4j", 0, 0.1658, 0.5]], "relaxed_in": "r²SCAN", "starting_structure": "a calculated one from the Alexandria database"}, "values": {"filled_shells": {"Sc 3d": {"electrons_per_atom": 1.9, "centre_eV": -1.96, "lower_mark_eV": -4.0, "upper_mark_eV": -0.3}, "Ru 4d": {"electrons_per_atom": 7.6, "centre_eV": -2.13, "lower_mark_eV": -3.6, "upper_mark_eV": -1.2}, "Cu 3d": {"electrons_per_atom": 9.7, "centre_eV": -3.36, "lower_mark_eV": -3.8, "upper_mark_eV": -2.7}}, "states_at_the_fermi_level_per_eV_per_atom": 0.71, "mean_states_per_eV_per_atom_in_ranges_from_the_fermi_level": {"−1.5 to 0 eV": 0.56, "−0.3 to 0 eV": 0.64, "0 to 0.3 eV": 0.67, "0 to 1.5 eV": 0.71}, "shares_at_the_fermi_level_percent": {"Sc 3d": 57, "Cu 3d": 8, "Ru 4d": 4, "the rest": 32}, "states_at_the_fermi_level_per_eV_per_atom_of_its_element": {"Sc 3d": 0.8, "Ru 4d": 0.35, "Cu 3d": 0.13}}, "ground_state": {"method": "r²SCAN", "program": "our DFT code", "energy_above_hull_meV_per_atom": 5, "magnetic_order": "none"}, "notes_on_the_results": {"notes": ["Within 1.5 eV of the Fermi level the density of states, per eV and atom and averaged over about 0.1 eV, is highest (1.29) at +0.80 eV. It stays above half of that from +0.38 to +0.97 eV. Within 1.5 eV of the Fermi level it is lowest (0.28) at +1.20 eV."]}, "run_times": {"this_property": ["Our DFT code, r²SCAN single point with density of states (12 atoms, 384 k-points, 2,250-point k-mesh for the density of states): 53 s on 16 vCPUs (AMD EPYC)."]}}